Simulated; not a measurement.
{"formula": "CsK2WF6", "space_group": "P2_1/c", "property": "magnetic ground state among collinear orders", "method": {"name": "r²SCAN+U (U = 3 eV on W)", "program": "dft", "known_error": "On oxides and halides with a U in our tests, it told rightly whether a magnet has a net moment or is an antiferromagnet in 158 of 184, missed measured ordered moments by 0.3 μB on average, and gave an order to 10 of 11 that really have none. Its competing phases and elements may have used any of our builds. Put on one zero, their energies agreed within 0.13 meV per atom in nine of ten, but about one magnetic run in fifty ended in another state."}, "notes": ["The moments are spins alone, and a site's is that within a sphere whose radius is about 0.4 of its atom's shortest bond. That holds only a third to three quarters of a 4d or 5d ion's spin.", "A label such as F1 counts that element's sites, in the structure's order.", "The values with spin–orbit coupling rest on a further run, with no atom moved and the spins started along c. All the others leave it out.", "The gap in r²SCAN+U may be too narrow, but a U on Mo or W can also open a gap in a crystal that is really a metal.", "The magnetic orders were compared without spin–orbit coupling, which is strong on W, and can change which is lowest."], "caution": "Some of these results are doubtful; see the notes after them.", "structure": {"cell": {"a": 6.388, "b": 6.857, "c": 10.833, "beta": 124.75}, "sites": [["Cs", "2a", 0, 0, 0], ["K", "4e", 0.2193, 0.0268, 0.7266], ["W", "2d", 0.5, 0, 0.5], ["F", "4e", 0.1997, 0.1452, 0.4829], ["F", "4e", 0.2295, 0.7186, 0.8757], ["F", "4e", 0.4408, 0.1324, 0.309]], "relaxed_in": "r²SCAN+U (U = 3 eV on W)", "starting_structure": "a calculated one from the Alexandria database"}, "values": {"magnetic_order": "ferromagnetic", "kind_of_order_is_decided_in_this_method": false, "net_moment_μB_per_formula_unit": 3.0, "magnetisation_T": 0.18, "site_moments_μB": {"W": 1.51, "F1": 0.04, "F2": 0.03, "F3": 0.04}, "with_spin_orbit": {"sizes_of_spin_moments_μB": {"W": 1.48}, "net_spin_moment_μB_per_formula_unit": 2.96}, "without_it_on_the_same_k_points": {"sizes_of_spin_moments_μB": {"W": 1.5}, "net_spin_moment_μB_per_formula_unit": 3.0}, "list_of_orders": [{"order": "parallel spins", "energy_meV_per_magnetic_atom": 0}, {"order": "spins opposed in none of the W–W pairs at 6.39 Å, half at 6.41 Å and none at 6.86 Å", "energy_meV_per_magnetic_atom": 0.0}, {"order": "spins opposed in none of the W–W pairs at 6.39 Å, half at 6.41 Å and all at 6.86 Å", "energy_meV_per_magnetic_atom": 0.0}, {"order": "spins opposed in all of the W–W pairs at 6.39 Å, half at 6.41 Å and all at 6.86 Å", "energy_meV_per_magnetic_atom": 0.1}]}, "ground_state": {"method": "r²SCAN+U", "program": "dft", "energy_above_hull_meV_per_atom": 37}, "notes_on_the_results": {"notes": ["By their coarse meshes of k-points, the list's energies can be several meV off.", "The lowest orders that were compared lie within 1 meV per magnetic atom of each other, so in this method the crystal would order only below about 10 K, if at all, unless other pairs of spins couple more strongly.", "The lowest calculated mixture of competing phases rests on the fitted energy of W, with which that metal's compounds are usually off by 0.1 eV for each of its atoms, and seldom by over 0.3. Alloys and other metal-rich compounds of W are left out in r²SCAN+U, and one of them might lower the mixture.", "The magnetic order is undecided, since the lowest states are too close to rank with confidence. One of them has opposed spins and no net moment, and the values are for another.", "This is the lowest state found from nine collinear starts. The list's distances and energies, per W, are from rougher runs with fewer k-points, on the structure relaxed from parallel spins. The gap depends on the order: in r²SCAN+U and on the same k-points, another state, with opposed spins and no net moment, has a gap that is 0.09 eV wider. The list leaves out further states, from +0.1 up."]}}